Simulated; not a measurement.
{"step": "cyclo[CH2CH2CHCHCH2CHCHCH]* → cyclo[CH2CHCHCHCH2CHCHCH]* + H*", "face": "θ-CuAl₂(001)", "about": "Part of a network of reactions for the thermal atomic layer deposition of CuAl2 on itself. The slab was cut from the crystal at rev-vdW-DF2's lattice (a = 6.044, c = 4.870 Å), and is 7.1 Å thick, with its lowest 55% of atoms held and Al outermost. In rev-vdW-DF2 it had the lowest surface energy of 29 endings of 9 low-index faces that aren't polar, each in its smallest cell, at chemical potentials midway between those of the film's equilibria with its two neighbouring solids. In rev-vdW-DF2's tests of this slab with Cl, CO and an adatom, a finer k-mesh than the energies' moved an energy of adsorption by up to 0.07 eV (5.8%), a wider cell (where the site was the same) by 0.02 eV (1.8%), and more held layers by 0.10 eV (8.0%), where the percentages are of those energies' mean size. The film is taken to be this form of the crystal, though it may grow in another, or be amorphous.", "method": "Plane-wave PAW DFT in our DFT code. rev-vdW-DF2 made the structures and vibrations, from starts that learned potentials proposed, and r²SCAN+rVV10, optB88-vdW and RPBE are single points on those structures. optB88-vdW is close kin to rev-vdW-DF2, so their agreement shows little, and RPBE has no dispersion, so it binds large fragments too weakly. A star marks what is adsorbed. Each fragment is alone in its cell on a clean face, where a film that grows is crowded and rough. Energies are electronic, with no zero-point energy unless they say so. The slab is Al64Cu24, with its lowest 48 atoms held, in a cell of 1.46 nm² by 25 Å, with a dipole correction. Its k-mesh is 3×3 for structures and 3×3 for energies, which are extrapolated from a Gaussian smearing of 0.2 eV. Each energy had a search for lower electronic states. rev-vdW-DF2's also tested for a magnet, and the other methods have spin only where it found one. Wavenumbers are with the slab held still, so by the reduced mass the stretch of a bond to one of its atoms is too low, by up to about half where that atom is much the lighter. Reactants and products are each at their lowest found, and apart, from runs that aren't among those timed here. Atoms count as bonded within 1.22 times the sum of their covalent radii plus 0.1 Å, and hollows of different stacking aren't told apart.", "search": "The learned potential PET-MAD began 18 scans and 40 guesses with the bonds half made, and refined the lowest, which it also tried at 24 other places. Another learned potential climbed from 32 copies of the lowest tops. DFT tried 3 of the lowest paths, and a lower one may exist. Moves between sites and conformers are taken to be faster than the step. One calculator jumped between all these structures, which is the likely cause of any warning on its trajectory's energy.", "known_errors": ["Against 15 barriers of small molecules on Ru, Rh, Ir and NiAl, derived from measurements (three are those of functionals that match molecular beams, one of them RPBE), the mean absolute error was 0.41 eV (46% of the mean size) in rev-vdW-DF2, 0.50 (55%) in r²SCAN+rVV10, 0.35 (39%) in optB88-vdW and 0.16 (18%) in RPBE. On average rev-vdW-DF2 put the 7 from the gas 0.56 eV (77%) too low, the 5 splittings on the surface 0.29 eV (31%) too low and the 3 recombinations 0.28 eV (22%) too high. In rev-vdW-DF2, 29 differences between them of over 0.2 eV (0.87 on average) were 58% off, and 86% had the right sign. So rev-vdW-DF2 missed our pass mark (0.2 eV and 25%, with differences under 50% off and 85% right in sign). RPBE met it. Trends between faces are barely tested. No measured case had a halogen, a precursor or a large ligand, or was on Mo or a silicide.", "A random 162 steps were searched again on PET-MAD alone, about three times as hard and from another seed. In rev-vdW-DF2 its top was over 0.1 eV lower (about 14% of a typical barrier) in 24, and that much higher in 11. Only 10 of the lower ones were converged saddles that lead to the products, and those were at most 0.5 eV lower.", "As a test of the program alone, VASP made r²SCAN+rVV10 single points on the same structures for 1099 steps of smaller fragments without spin. Its barriers differed from our DFT code's by a mean 0.004 eV (0.6% of their mean size), and by at most 0.03."], "outcome": "The top is a saddle that was converged on DFT's forces, with a negative curvature along its mode. DFT relaxations from its two sides gave the structures before and after it. Those could stop at 0.05 eV/Å, so either may be a shelf and no true minimum.", "top_above_the_reactants_eV": {"rev-vdW-DF2": 1.21, "r²SCAN+rVV10": 1.37, "optB88-vdW": 1.17, "RPBE": 1.27, "range": "0.20 eV, 16% of their mean size (0.20 eV without RPBE)"}, "reaction_energy_eV": {"rev-vdW-DF2": 0.28, "r²SCAN+rVV10": 0.32, "optB88-vdW": 0.23, "RPBE": 0.19, "range": "0.13 eV, 51% of their mean size (0.09 eV without RPBE)", "signs": "agree"}, "rates": {"about": "By transition-state theory, at kT/h over the highest in free energy of the top and the two sides, with no tunnelling, diffusion or count of equivalent paths. Where two fragments meet, a constant is per site, and is to be multiplied by both coverages. The adsorbate's atoms vibrate harmonically on a rigid slab, with imaginary modes and those under 50 cm⁻¹ raised to that, which understates the entropy of what is loosely bound.", "°C": [200, 300, 400], "forward": {"rev-vdW-DF2_zero_point_change_to_the_top_eV": -0.23, "rev-vdW-DF2_prefactor_over_the_top_at_300_°C_per_s": "4.1e+12", "log10_rate_constant_per_s": {"rev-vdW-DF2": [2.0, 3.9, 5.3], "r²SCAN+rVV10": [0.4, 2.6, 4.1], "optB88-vdW": [2.5, 4.3, 5.6], "RPBE": [1.4, 3.4, 4.9], "range": [2.1, 1.7, 1.5], "range_without_RPBE": [2.1, 1.7, 1.5]}}, "backward": {"rev-vdW-DF2_zero_point_change_to_the_top_eV": -0.08, "rev-vdW-DF2_prefactor_over_the_top_at_300_°C_per_s": "1.7e+12", "log10_rate_constant_per_s": {"rev-vdW-DF2": [3.1, 4.7, 5.8], "r²SCAN+rVV10": [2.0, 3.8, 5.0], "optB88-vdW": [3.0, 4.6, 5.8], "RPBE": [1.6, 3.5, 4.8], "range": [1.5, 1.2, 1.0], "range_without_RPBE": [1.1, 0.9, 0.8]}}}, "in_rev-vdW-DF2": {"apart": {"cyclo[CH2CH2CHCHCH2CHCHCH]*": "C to 1 Al (×4)", "cyclo[CH2CHCHCHCH2CHCHCH]*": "C to 1 Al (×4)", "H*": "H to 1 Al"}, "along_the_path": {"before": {"eV_against_the_top_on_the_structures_mesh": -1.01, "parting_C12–H13_Å": 1.11, "bonded": "C to 1 Al (×3)"}, "top": {"eV_against_the_top_on_the_structures_mesh": 0.0, "parting_C12–H13_Å": 1.6, "bonded": "C to 1 Al (×4); H to 1 Al"}, "after": {"eV_against_the_top_on_the_structures_mesh": -0.66, "parting_C12–H13_Å": 3.03, "bonded": "C to 1 Al (×4); H to 1 Al"}}, "at_the_top": {"bonds_to_the_slab_Å": {"C1–Al(s)": [2.09], "C3–Al(s)": [2.03], "C8–Al(s)": [2.11], "H13–Al(s)": [1.81], "C18–Al(s)": [2.01]}, "own_bonds_Å": {"C1–C3": 1.53, "C3–C5": 1.54, "C5–C8": 1.54, "C8–C10": 1.45, "C10–C12": 1.4, "C12–C15": 1.51, "C1–C18": 1.53, "C15–C18": 1.55}, "bader_charge_e": -2.78, "bader_charges_e": {"C1": -0.57, "C3": -0.6, "C5": 0.05, "C8": -0.5, "C10": -0.07, "C12": -0.04, "C15": 0.05, "C18": -0.59}, "work_function_eV": {"clean": 4.06, "with_it": 3.98}, "largest_move_of_a_slab_atom_Å": 0.61, "wavenumbers_cm-1": "1027i 99 127 155 210 223 242 297 329 365 378 424 502 544 555 602 645 705 736 772 794 817 819 891 904 925 946 992 1008 1021 1040 1081 1111 1145 1184 1202 1219 1228 1253 1287 1298 1320 1333 1382 1401 1425 1496 2808 2863 2867 2873 2900 2914 2936 2948 2996 3025", "structure_Å": "C1 0.00 0.00 2.13; H2 0.34 0.53 3.04; C3 -1.52 0.10 2.01; H4 -1.80 1.13 2.29; C5 -2.42 -0.84 2.85; H6 -2.03 -0.86 3.89; H7 -3.40 -0.34 2.91; C8 -2.73 -2.28 2.41; H9 -3.79 -2.50 2.63; C10 -1.94 -3.42 2.83; H11 -2.51 -4.36 2.89; C12 -0.59 -3.54 3.13; H13 0.12 -4.32 1.93; H14 -0.34 -4.42 3.74; C15 0.36 -2.37 3.31; H16 1.34 -2.79 3.57; H17 0.04 -1.78 4.19; C18 0.58 -1.42 2.10; H19 1.67 -1.31 2.01; Al(s) 0.84 0.99 0.49; Al(s) -2.12 0.21 0.07; Al(s) -2.96 -2.70 0.35; Al(s) 0.81 -4.95 0.38; Al(s) 0.21 -2.11 0.24"}}, "run_times": ["a search for a fragment's poses with the learned potential PET-MAD (107 atoms): 902 s on 16 vCPUs (AMD EPYC).", "a search for a step's saddles with the learned potential PET-MAD (107 atoms): 540 s on 16 vCPUs (AMD EPYC).", "rev-vdW-DF2 search for a saddle and its ends in our DFT code, with the learned potential PET-MAD choosing the steps, 2 runs (107 atoms): 992 to 1,078 s each on 16 vCPUs (AMD EPYC).", "rev-vdW-DF2 relaxation of a slab in our DFT code (88 atoms): 45 s on 16 vCPUs (AMD EPYC).", "rev-vdW-DF2 single point on a slab in our DFT code, with a search for lower electronic states, 3 runs (88 to 107 atoms): 29 to 380 s each on 16 vCPUs (AMD EPYC).", "r²SCAN+rVV10 single point on a slab in our DFT code, with a search for lower electronic states, 2 runs (88 to 107 atoms): 112 to 217 s each on 16 vCPUs (AMD EPYC).", "optB88-vdW single point on a slab in our DFT code, with a search for lower electronic states, 2 runs (88 to 107 atoms): 32 to 70 s each on 16 vCPUs (AMD EPYC).", "RPBE single point on a slab in our DFT code, with a search for lower electronic states, 2 runs (88 to 107 atoms): 34 to 63 s each on 16 vCPUs (AMD EPYC).", "searches for saddles and their ends with a learned potential, and not DFT (107 atoms): 24 s on one shared H100.", "rev-vdW-DF2 force constants of an adsorbate by finite differences in our DFT code, 4 runs (107 atoms): 872 to 1,122 s each on 16 vCPUs (AMD EPYC)."]}